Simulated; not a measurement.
{"formula": "DyPtSn", "space_group": "P-62m", "property": "Mössbauer parameters", "of": {"nucleus": "119Sn"}, "method": {"name": "r²SCAN", "program": "our DFT code", "known_error": "In our tests its isomer shifts missed 27 measured ones by 0.12 mm/s on average, and its splittings were typically a quarter off, and too large for tin(II)."}, "notes": ["The parameters are for atoms at rest. Velocities are for the γ ray of 23.87 keV. The splitting has the sign of eQVzz, for the excited level's tabulated quadrupole moment Q of −132 mb (Stone, IAEA, INDC(NDS)-0833, 2021).", "The isomer shift is against CaSnO₃ or SnO₂, from the density at the nucleus by a straight line that is fitted to the measured shifts of 27 sites. How well it ranks similar crystals hasn't been tested. Any hyperfine field from the 4f moments of Dy is left out.", "Spin–orbit coupling is left out, which can move the gradients at and beside Pt and Sn. In our tests it moved some heavy elements' by next to nothing, and Bi's in Bi₂Se₃ by over half.", "The remaining notes are on the crystal's structure and ground state.", "Dy is calculated as trivalent, with its 4f electrons held in the core, so their moment and levels are left out. Its PAW file is pslibrary's, regenerated with an added f projector that was set by agreement with VASP.", "The ground state's values with spin–orbit coupling are our DFT code's without it, plus the changes that VASP finds in r²SCAN, since our DFT code can't add it with our PAW files that hold 4f electrons in the core."], "caution": "The crystal's structure or ground state is in some doubt; see the notes after the results.", "structure": {"cell": {"a": 7.467, "c": 4.005}, "sites": [["Dy", "3f", 0.4059, 0, 0], ["Pt", "1a", 0, 0, 0], ["Pt", "2d", "1/3", "2/3", 0.5], ["Sn", "3g", 0.7415, 0, 0.5]], "relaxed_in": "r²SCAN", "starting_structure": "a calculated one from the Materials Project"}, "values": {"sites": {"Sn": {"isomer_shift_mm_per_s": 1.62, "quadrupole_splitting_mm_per_s": -0.65, "Vzz_1e21_V_per_m2": 7.44, "asymmetry": 0.55, "Vzz_axis": "at right angles to c"}}}, "ground_state": {"method": "r²SCAN", "program": "our DFT code", "energy_above_hull_meV_per_atom": 0, "magnetic_order_without_4f_moments": "none"}, "notes_on_the_results": {"notes": ["By Löwdin's projections, Sn's valence shell holds 1.35 s and 2.98 p electrons, of which the p orbital along the axis of Vzz holds 0.91 electrons, and the two across it 1.03 each on average. These counts move charge from anions to cations, so they compare only between sites with like neighbours, and to about 0.03 electron. In our tests an imbalance of under 0.2 electron followed the gradient poorly. In a few test crystals an s electron was worth about +3.6 mm/s of shift, and a p electron −0.4.", "The remaining notes are on the crystal's structure and ground state.", "Learned potentials relaxed some other structures of this formula and put them higher, and DFT didn't calculate them, so one may still be lower."]}, "run_times": {"this_property": ["Our DFT code, r²SCAN single point with electric field gradients (9 atoms, 2,420 k-points): 23 s on 16 vCPUs (AMD EPYC).", "Our DFT code, r²SCAN single point with electric field gradients (9 atoms, 1,296 k-points): 43 s on 4 vCPUs (AMD EPYC).", "Our DFT code, r²SCAN single point (9 atoms, 588 k-points): 34 s on 4 vCPUs (AMD EPYC).", "Together these used 11 vCPU-minutes."]}}